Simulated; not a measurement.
{"formula": "Al4(P2S6)3", "space_group": "C2", "property": "point defect", "of": {"defect": "Se on S's site", "site": ["S", "4c", 0.0784, 0.1773, 0.2327]}, "method": {"name": "HSE06 supercell at one k-point, with the atoms held where r²SCAN+rVV10 left them after a search in PBEsol, and corrected for its size", "program": "VASP 6.6.1, with our DFT code for the band gap and the permittivities, and pydefect 0.10.1 for the correction", "known_error": "This sort of defect wasn't checked systematically, but donors' levels deeper than 0.1 eV were 0.3 eV from measured ones on average, and anion vacancies' 0.5 eV."}, "notes": ["An electron that might trap itself beside it wasn't sought. Only the nearest neighbours are listed, so longer bonds may be left out.", "The remaining notes are on the crystal's structure and ground state.", "The gap in r²SCAN+rVV10 is typically 20 to 30% too narrow, by our tests."], "caution": "Some of these results are doubtful; see the notes after them.", "values": {"host_band_gap_eV": 3.21, "stable_charges": null, "transition_levels": [{"charges": "0/-2", "above_valence_band_eV": null, "below_conduction_band_eV": null}]}, "structure": {"cell": {"a": 17.579, "b": 10.152, "c": 6.72, "beta": 106.93}, "sites": [["Al", "2a", 0, 0, 0], ["Al", "2a", 0, 0.3489, 0], ["Al", "4c", 0.1741, 0.5222, 0.0011], ["P", "4c", 0.015, 0.6827, 0.1686], ["P", "4c", 0.1462, 0.1757, 0.8327], ["P", "4c", 0.1881, 0.1874, 0.1693], ["S", "4c", 0.08, 0.8466, 0.2535], ["S", "4c", 0.0773, 0.0158, 0.7556], ["S", "4c", 0.0784, 0.1773, 0.2327], ["S", "4c", 0.0853, 0.5127, 0.2326], ["S", "4c", 0.087, 0.6712, 0.7557], ["S", "4c", 0.0859, 0.3555, 0.7675], ["S", "4c", 0.246, 0.3584, 0.2469], ["S", "4c", 0.2467, 0.1782, 0.7478], ["S", "4c", 0.2485, 0.5214, 0.7483]], "relaxed_in": "r²SCAN+rVV10", "starting_structure": "a calculated one from the Materials Project"}, "ground_state": {"method": "r²SCAN+rVV10", "program": "our DFT code", "energy_above_hull_meV_per_atom": 0, "magnetic_order": "none"}, "notes_on_the_results": {"notes": ["Charges from +2 to −2 were calculated, in a supercell of 56 atoms whose images lie 10.2 Å apart. There, at one mean-value k-point, away from Γ, VASP relaxed 18 defect structures with PBEsol, and then, with r²SCAN+rVV10, the best at each charge that the defect held. A relaxation stops, often at its first step in the second functional, once it is predicted to gain under 4 meV more in the first or 8 meV in the second, and that gain is counted. One that runs out of steps may have up to 50 meV left. The size correction (after Kumagai and Oba) uses a static permittivity of 4.6 to 11.2 by axis. Of three sites it is on the one that is lowest at a charge of 0, by 0.00 and 0.04 eV in PBEsol. Its other charges were started only there, and on another site its levels may differ. Of the nine sites that S has, only three were calculated.", "VASP then ran HSE06 on three of the defect's structures and on the perfect cell, with the atoms held. Those are the states that were stable in r²SCAN or might become so, and the hybrid hasn't tested any other charge. The valence-band top is the perfect cell's highest level, moved by r²SCAN's step from its k-point to the true top, and the gap of 3.2 eV is HSE06's by our DFT code.", "The study in r²SCAN has these doubts. At a charge of −2, but for the move of the conduction-band bottom to HSE06's, electrons are bound hardly more deeply than in the perfect crystal, if at all, and may lie on the host. So that charge isn't counted. Whether a charge more negative than 0 is stable isn't known, since that turns on an energy that this method can't give. The hybrid ran only on its structures, so a level beside a charge of −2 isn't settled here either.", "As the Fermi level rises through the gap, the defect's charge seems to go from 0 to −2. (0/−2) isn't settled, and came out 2.95 eV above the valence-band top and 0.26 eV below the conduction-band bottom. It takes more than one electron at once (negative U), and there the charge −1 lies 0.14 eV higher. No positive state was found to be stable in the gap.", "Counting from the valence-band top, the study from r²SCAN+rVV10's energies, in the same gap, has (0/−2) at 2.94 eV. Not all of that study's levels are settled.", "At a charge of 0, it has 1 P at 2.24 Å and 2 Al at 2.59 to 2.61 Å, where S had 1 P at 2.10 Å and 2 Al at 2.47 to 2.52 Å. At a charge of −2, it has 1 P at 2.23 Å and 2 Al at 2.60 Å, where S had 1 P at 2.10 Å and 2 Al at 2.47 to 2.52 Å.", "That near the conduction-band bottom, and at so high a charge, (0/−2) may not lie in the gap at all, given the error of the correction for the cell's size.", "HSE06 often makes so wide a gap too narrow, by a few tenths of an eV or, in the widest, by over 2 eV, so levels may lie further from one edge or both than is given, and one just inside the true gap may be missed."]}, "run_times": {"this_property": ["Our DFT code, r²SCAN single point (28 atoms, 24 k-points): 21 s on 4 vCPUs (AMD EPYC).", "Our DFT code, r²SCAN single point (28 atoms, 60 k-points): 12 s on 16 vCPUs (AMD EPYC).", "Our DFT code, r²SCAN single point with band energies, 3 runs (28 atoms): from 12 s (24 k-points, bands at 17 k-points) to 31 s (24 k-points, bands at 67 k-points) on 16 vCPUs (AMD EPYC), summing to 55 s.", "Our DFT code, HSE06 single point with band energies (28 atoms, 30 k-points, bands at 3 k-points): 3.5 min on 32 vCPUs (AMD EPYC).", "Our DFT code, r²SCAN DFPT Γ-point phonons, permittivity and Born charges with their ground state (28 atoms, 32 k-points, further k-points of its own for the field's response): 3.2 min on 16 vCPUs (AMD EPYC).", "pydefect, finite-size charge corrections, 17 runs: 1 to 3 s each on 4 vCPUs (AMD EPYC), summing to 32 s.", "Its runs, timed or not, include those on the perfect crystal, and the semilocal search for the defect's structures."]}}